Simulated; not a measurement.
{"formula": "Ti6C3P", "space_group": "P2_1/m", "property": "orbital make-up of the electronic states", "method": {"name": "r²SCAN, with Löwdin's projections of the states", "program": "our DFT code", "known_error": "In our tests on 61 crystals, our DFT code and VASP agreed within 0.05 eV on a centre and 1 point on a share nine times in ten, but another choice of orbitals often changes a share by 10 to 60% of itself, and typically moves a centre by 0.1 eV, or by 0.3 for an early metal's d and 0.7 for a metal's p."}, "notes": ["Our DFT code projects the states on free atoms' orbitals, made orthogonal by Löwdin's method, and our own script averages over energy, so counts and shares are approximate.", "A shell's centre is the mean energy of the middle 80% of its filled states, over all its element's atoms, and its marks are the means around their 10% and 90% points. Its count includes its share of the bonds, so a formally empty shell has one too.", "Energies are from the Fermi level, and states are counted down to −17 eV. A shell may have gaps between its marks, so its centre is a mean and needn't be a level. Weight in a distant band can pull a mark far out, and the centre too.", "Densities of states are of both spins, and are converged to about 5%, except beside narrow peaks and in dips. Those at the Fermi level are averaged over about 0.1 eV, so beside a steep edge they take in its tail.", "The rest of the states lies in shells that aren't named, such as most elements' outer s, or in no orbital, as between the atoms. Most metals' empty p shells aren't projected on, so their neighbours' counts and shares take in part of that weight."], "caution": "The crystal's structure or ground state is in some doubt; see the notes after the results.", "structure": {"cell": {"a": 9.082, "b": 3.185, "c": 9.249, "beta": 111.62}, "sites": [["Ti", "2e", 0.0388, 0.25, 0.3911], ["Ti", "2e", 0.1145, 0.25, 0.9501], ["Ti", "2e", 0.3773, 0.25, 0.5342], ["Ti", "2e", 0.5738, 0.25, 0.9196], ["Ti", "2e", 0.713, 0.25, 0.2492], ["Ti", "2e", 0.7864, 0.25, 0.7415], ["C", "2e", 0.0444, 0.25, 0.1599], ["C", "2e", 0.3369, 0.25, 0.9131], ["C", "2e", 0.8082, 0.25, 0.511], ["P", "2e", 0.4361, 0.25, 0.2875]], "relaxed_in": "r²SCAN", "starting_structure": "a calculated one from the Alexandria database"}, "values": {"filled_shells": {"Ti 3d": {"electrons_per_atom": 2.9, "centre_eV": -2.35, "lower_mark_eV": null, "upper_mark_eV": -0.4}, "C 2p": {"electrons_per_atom": 3.4, "centre_eV": -3.43, "lower_mark_eV": -4.9, "upper_mark_eV": -2.5}, "P 3p": {"electrons_per_atom": 3.8, "centre_eV": -4.31, "lower_mark_eV": -5.9, "upper_mark_eV": -2.4}}, "states_at_the_fermi_level_per_eV_per_atom": 0.41, "mean_states_per_eV_per_atom_in_ranges_from_the_fermi_level": {"−1.5 to 0 eV": 0.59, "−0.3 to 0 eV": 0.45, "0 to 0.3 eV": 0.45, "0 to 1.5 eV": 0.58}, "shares_at_the_fermi_level_percent": {"Ti 3d": 87, "C 2p": 4, "P 3p": 1, "the rest": 7}, "states_at_the_fermi_level_per_eV_per_atom_of_its_element": {"Ti 3d": 0.6, "C 2p": 0.06, "P 3p": 0.047}}, "ground_state": {"method": "r²SCAN", "program": "our DFT code", "energy_above_hull_meV_per_atom": 103, "magnetic_order": "antiferromagnetic"}, "notes_on_the_results": {"notes": ["Part of Ti 3d lies far down, among the s bands, which pull its lower mark down to −6.7 eV, so that isn't given as a value.", "Within 1.5 eV of the Fermi level the density of states, per eV and atom and averaged over about 0.1 eV, is highest (0.86) at −1.15 eV. It stays above half of that from −1.38 to −0.12 eV. Within 1.5 eV of the Fermi level it is lowest (0.28) at the lower end of that range.", "The remaining notes are on the crystal's structure and ground state.", "Only some starts reach its moments, and DFT often gives such a metal moments that the real one lacks, so this one's may not be real."]}, "run_times": {"this_property": ["Our DFT code, r²SCAN single point with density of states (40 atoms, 120 k-points, 704-point k-mesh for the density of states, spin-polarised): 3.9 min on 16 vCPUs (AMD EPYC)."]}}